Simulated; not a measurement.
{"material": "amorphous HfAl₂O₅", "defect": "interstitial N", "method": "These results are calculated by density functional theory, in the hybrid HSE06 unless a key names another functional. The film is modelled by 6 periodic cells, with no surface, which were chosen from 8 for a low energy and a wide gap. First the learned potential PET-MAD-S 1.6 quenched them from the melt at about 70 K/ps, with springs to keep hot anions from pairing. r²SCAN then aged each by keeping whichever of over 100 local disturbances lowered it, and r²SCAN+rVV10 relaxed it to zero stress. Plain r²SCAN then relaxed its atoms once more. Each site is a random hollow of a cell. The film only relaxes about the defect, and isn't melted or annealed with it, so an impurity that was there during growth may be bonded otherwise. The search can move the defect by a bond or more, and to another place at each charge. Our plane-wave PAW DFT code relaxed each charge at fixed volume and spin, first in r²SCAN (500 eV) from distorted starts and from the neighbouring charges' structures, and then in HSE06 (450 eV) from the best of those, at the k-point (¼, ¼, ¼), with Γ too for the band edges. Spin–orbit coupling and zero-point motion are left out. Charged cells have Kumagai and Oba's correction, and vertical levels that of Gake et al., both in our own code, with the film's dielectric constants from perturbation theory in r²SCAN, at Γ in one to three of its cells.", "known_error": "In our tests, mostly on vacancies, H and main-group guests in oxides and nitrides, a site's thermodynamic level in HSE06 moved by 0.05 eV in VASP at the same structures (root mean square), by 0.2 in a cell four times as large, and by 0.2 with 60% more starts, which moved a mean of six sites by 0.1. Most hardly moved, and a few by 1 eV or more. Those starts moved HSE06's vertical levels by 0.4 eV, and formation energies in both HSE06 and r²SCAN by 0.2, apart from two sites in Si₃N₄. Where we compared them, HSE06's gaps of such cells lay from about 1.5 eV under measured ones (SiO₂ and AlN) to about 1 over (Nb₂O₅), so whether a level near an edge is in a real film's gap isn't settled.", "check_against_measurements": "In HSE06, eleven vertical levels in amorphous oxides were 0.9 eV from measured absorption, photoemission and detrapping energies (root mean square), which misses our bar of 0.6, though an absorption also has the attraction that these leave out. The error in a change was 1.2 eV, against 2.1 for predicting none. HSE06's thermodynamic levels in two silicate glasses failed against redox potentials in melts: under 80% of pairs were in order, and changes were worse than predicting none. A melt compensates each charge and these cells don't, and the errors follow the defect's charge, by about 1 eV for each unit.", "definitions": "A level is the Fermi level at which two relaxed charges are equal in energy, whatever barrier lies between them. A vertical level keeps the atoms of its first charge, and has no attraction between electron and hole. Each method's edges are its own highest filled and lowest empty levels of the same cell with nothing added. They can be tail states, and they and the film's own traps can lie on the miscoordinated atoms that a fast quench leaves. U is the level at which a charge gains an electron less that at which it loses one. It is given only at sites where every carrier is on or beside the defect, so its mean needn't be the difference of the mean levels. A carrier counts as spread if under about half of it lies in a sphere of 15 atoms' volume. So small a cell can't hold a shallow, hydrogen-like state. A state with no unpaired electron is spin-restricted. Each method has its own state of each charge, which is the lowest that it found, except that one with a spread carrier has to be 0.7 eV lower to count, and one with a carrier trapped elsewhere 0.5 eV. Charges that weren't tried can be lower, as the film itself can trap further carriers. A bond is any contact within 0.45 Å of the covalent radii's sum that no third atom bridges at over 80°. Formation energies have the Fermi level at the method's own valence edge, and exchange atoms with N₂ molecules. They leave out what the glass itself gained, where undoing the defect shows a gain. An atom's spin or share is that in its Voronoi cell.", "charges_tried": ["+1", "0", "−1", "−2", "−3"], "site": "2 of 6", "place_angstrom": [2.17, 8.05, 1.99], "the_host_cells_atoms_by_number_of_bonds_in_r2scan": {"Al": {"4": 13, "5": 8, "6": 7}, "Hf": {"6": 6, "7": 7, "8": 1}, "O": {"2": 2, "3": 49, "4": 19}}, "structure_before_relaxing_made_from_the_r2scan_host": {"lattice_angstrom": [[10.732, -0.236, -0.228], [-0.23, 10.615, 0.02], [-0.227, 0.023, 10.949]], "positions_angstrom": {"Al1": [4.7, 9.43, 9.65], "Al2": [2.92, 1.14, 8.83], "Al3": [5.49, 3.4, 0.52], "Al4": [5.31, 6.59, 3.25], "Al5": [2.24, 4.52, 8.93], "Al6": [5.73, 9.26, 7.14], "Al7": [6.22, 8.2, 0.74], "Al8": [2.58, 7.55, 4.81], "Al9": [5.25, 9.54, 4.17], "Al10": [9.05, 7.23, 0.06], "Al11": [7.95, 2.32, 3.15], "Al12": [4.5, 2.11, 3.25], "Al13": [7.86, 7.38, 3.32], "Al14": [5.04, 6.18, 6.59], "Al15": [5.91, 1.43, 9.15], "Al16": [9.43, 2.27, 7.7], "Al17": [-0.6, 1.37, 5.15], "Al18": [4.65, 0.27, 1.13], "Al19": [2.67, 4.89, 3.55], "Al20": [5.08, 3.78, 8.22], "Al21": [10.55, 3.86, 3.59], "Al22": [0.62, 2.43, 10.45], "Al23": [8.09, 4.91, 1.52], "Al24": [1.06, 1.83, 2.57], "Al25": [8.66, 4.99, 9.36], "Al26": [5.43, 4.01, 4.84], "Al27": [6.66, 6.83, 8.88], "Al28": [0.74, 5.28, 6.14], "Hf29": [8.53, -0.19, 9.1], "Hf30": [0.55, 10.45, 7.16], "Hf31": [2.9, 3.01, 6.3], "Hf32": [6.69, 1.67, 5.87], "Hf33": [3.79, 6.57, 0.07], "Hf34": [2.6, 7.97, 8.03], "Hf35": [10.46, 7.96, 4.89], "Hf36": [9.47, 9.7, 1.72], "Hf37": [1.23, 9.52, 10.48], "Hf38": [2.37, 10.08, 3.18], "Hf39": [0.43, 5.35, 0.76], "Hf40": [8.85, 2.06, 0.38], "Hf41": [9.8, 7.6, 8.19], "Hf42": [8.47, 5.2, 6.17], "O43": [7.37, 1.32, 10.04], "O44": [5.61, 3.12, 9.79], "O45": [8.56, 1.0, 2.12], "O46": [9.34, 3.96, -0.15], "O47": [6.26, 10.12, 8.63], "O48": [1.96, 6.53, 0.77], "O49": [9.52, 6.05, 1.44], "O50": [4.96, 7.33, 1.59], "O51": [9.13, 8.64, 3.42], "O52": [10.24, 9.81, 8.72], "O53": [1.07, 6.51, 4.94], "O54": [5.51, 7.72, 10.0], "O55": [2.69, 1.59, 3.19], "O56": [4.2, 3.96, 3.42], "O57": [10.38, 6.22, 6.79], "O58": [1.9, 4.11, 4.96], "O59": [4.45, 4.78, 0.48], "O60": [4.18, 9.16, 7.9], "O61": [0.35, -0.11, 5.1], "O62": [10.02, 4.21, 5.24], "O63": [8.95, 3.92, 7.9], "O64": [4.89, 0.15, 2.99], "O65": [1.16, 4.1, 10.24], "O66": [5.64, 5.45, 8.22], "O67": [8.44, 1.53, 4.71], "O68": [5.61, 9.82, 0.44], "O69": [3.46, 6.46, 3.61], "O70": [-0.24, 8.7, 0.62], "O71": [7.01, 5.95, 2.56], "O72": [1.09, 4.65, 2.64], "O73": [3.33, 3.12, 8.55], "O74": [2.4, 1.25, 7.08], "O75": [1.44, 8.68, 6.45], "O76": [8.18, 8.29, 9.41], "O77": [8.15, 6.2, 7.97], "O78": [7.16, 3.35, 1.19], "O79": [6.3, 2.51, 3.73], "O80": [7.91, 8.2, 1.21], "O81": [7.03, 3.76, 5.82], "O82": [9.57, 8.8, 6.56], "O83": [0.73, 0.12, 2.37], "O84": [0.29, 2.5, 1.15], "O85": [4.73, 2.02, 1.36], "O86": [9.45, 0.06, -0.01], "O87": [5.92, 10.25, 5.67], "O88": [3.42, 6.95, 6.39], "O89": [2.99, 6.09, 9.05], "O90": [5.65, 2.14, 7.56], "O91": [9.93, 6.18, 9.88], "O92": [-0.16, 1.77, 6.82], "O93": [1.49, 4.33, 7.38], "O94": [4.53, 2.18, 5.2], "O95": [6.24, 8.18, 3.67], "O96": [9.89, 1.83, 9.33], "O97": [4.4, 0.63, 9.7], "O98": [8.98, 3.76, 2.75], "O99": [2.82, 10.04, 1.22], "O100": [1.99, 10.06, 8.61], "O101": [8.11, 1.12, 7.39], "O102": [6.15, 7.59, 7.14], "O103": [7.46, 5.95, 10.43], "O104": [1.76, 1.18, 10.21], "O105": [3.13, 8.56, 10.18], "O106": [1.31, 8.53, 3.74], "O107": [0.9, 7.92, 9.18], "O108": [0.13, 2.37, 3.92], "O109": [3.63, 9.02, 4.52], "O110": [5.69, 5.81, 4.9], "O111": [8.69, 6.62, 4.74], "O112": [4.43, 4.34, 6.48], "N113": [2.17, 8.05, 1.99]}}, "gap_in_hse06_ev": 5.89, "gap_in_r2scan_ev": 4.81, "levels": [{"charges": "+1/0", "above_valence_edge_in_hse06_ev": 2.42, "below_conduction_edge_in_hse06_ev": 3.47, "above_valence_edge_in_r2scan_ev": 1.55}, {"charges": "0/−1", "above_valence_edge_in_hse06_ev": 3.17, "below_conduction_edge_in_hse06_ev": 2.72, "above_valence_edge_in_r2scan_ev": 2.32}, {"charges": "−1/−2", "above_valence_edge_in_hse06_ev": 3.65, "below_conduction_edge_in_hse06_ev": 2.24, "above_valence_edge_in_r2scan_ev": 2.67, "notes_on_hse06": ["Here neither charge is the lowest anywhere in the gap."]}, {"charges": "−2/−3", "above_valence_edge_in_hse06_ev": 2.69, "below_conduction_edge_in_hse06_ev": 3.2, "above_valence_edge_in_r2scan_ev": 1.91}, {"charges": "−1/−3", "above_valence_edge_in_hse06_ev": 3.17, "below_conduction_edge_in_hse06_ev": 2.72, "above_valence_edge_in_r2scan_ev": 2.29}, {"charges": "0/−3", "above_valence_edge_in_hse06_ev": 3.17, "below_conduction_edge_in_hse06_ev": 2.72, "above_valence_edge_in_r2scan_ev": 2.3}], "vertical_levels": [{"from_charge": "+1", "to_charge": "0", "above_valence_edge_in_hse06_ev": 4.58, "below_conduction_edge_in_hse06_ev": 1.3}, {"from_charge": "0", "to_charge": "+1", "above_valence_edge_in_hse06_ev": 0.21, "below_conduction_edge_in_hse06_ev": 5.68}, {"from_charge": "0", "to_charge": "−1", "above_valence_edge_in_hse06_ev": 4.69, "below_conduction_edge_in_hse06_ev": 1.2}, {"from_charge": "−1", "to_charge": "0", "above_valence_edge_in_hse06_ev": 1.33, "below_conduction_edge_in_hse06_ev": 4.56}, {"from_charge": "−2", "to_charge": "−1", "above_valence_edge_in_hse06_ev": 1.24, "below_conduction_edge_in_hse06_ev": 4.65}, {"from_charge": "−2", "to_charge": "−3", "above_valence_edge_in_hse06_ev": 4.76, "below_conduction_edge_in_hse06_ev": 1.13}, {"from_charge": "−3", "to_charge": "−2", "above_valence_edge_in_hse06_ev": 0.92, "below_conduction_edge_in_hse06_ev": 4.97}], "u_by_charge_in_hse06_ev": {"0": 0.75, "−1": 0.48, "−2": -0.96}, "states_in_hse06": [{"charge": "+1", "unpaired_electrons": 2, "carriers": "on or beside the defect", "lowest_of_the_charges_tried_at_fermi_levels": "below 2.42 eV", "formation_energy_in_hse06_ev": 1.47, "formation_energy_in_r2scan_ev": 2.12, "correction_included_in_hse06_ev": 0.23, "bonds_of_the_added_N": "O at 1.23, Hf at 2.36, Hf at 2.53 Å", "new_bonds_between_anions": ["O106–N113 at 1.23 Å"], "atoms_with_most_spin": [{"atom": "N113", "spin": 1.25}, {"atom": "O106", "spin": 0.5, "from_the_added_atom_angstrom": 1.2, "bonds": "N at 1.23, Hf at 2.17 Å"}], "other_minima": [{"uncorrected_energy_over_this_in_hse06_ev": 0.23, "unpaired_electrons": 2}, {"uncorrected_energy_over_this_in_hse06_ev": 0.46, "unpaired_electrons": 0}], "unpaired_electrons_tried_in_either_method": [0, 2], "starts": {"HSE06": 3, "r²SCAN": 32}, "largest_force_ev_per_angstrom": 0.024, "relaxed_positions_of_atoms_that_moved_over_0.15_angstrom": {"Al8": [2.72, 7.46, 4.93], "Al9": [5.1, 9.56, 4.19], "Al13": [7.71, 7.5, 3.47], "Al18": [4.67, 0.37, 0.89], "Al23": [8.08, 4.92, 1.74], "Al28": [0.77, 5.41, 6.08], "Hf35": [10.26, 8.0, 5.03], "Hf38": [2.44, 10.25, 3.02], "O46": [9.39, 3.88, -0.28], "O48": [1.98, 6.37, 0.75], "O51": [8.84, 8.86, 3.6], "O53": [1.11, 6.73, 4.91], "O55": [2.69, 1.69, 3.07], "O82": [9.48, 8.89, 6.65], "O95": [6.06, 8.18, 3.74], "O99": [2.83, 10.19, 1.1], "O106": [1.54, 8.29, 2.76], "O109": [3.4, 9.05, 4.45], "N113": [0.34, 8.22, 3.04]}}, {"charge": "0", "unpaired_electrons": 1, "carriers": "on or beside the defect", "lowest_of_the_charges_tried_at_fermi_levels": "above 2.42 eV and below 3.17 eV", "formation_energy_in_hse06_ev": 3.89, "formation_energy_in_r2scan_ev": 3.67, "bonds_of_the_added_N": "O at 1.37, Hf at 2.27, Hf at 2.29 Å", "new_bonds_between_anions": ["O70–N113 at 1.37 Å"], "atoms_with_most_spin": [{"atom": "N113", "spin": 0.78}, {"atom": "O70", "spin": 0.14, "from_the_added_atom_angstrom": 1.4, "bonds": "N at 1.37, Al at 2.03, Hf at 2.30, Hf at 2.38 Å"}], "unpaired_electrons_tried_in_either_method": [1, 3], "starts": {"HSE06": 1, "r²SCAN": 28}, "largest_force_ev_per_angstrom": 0.009, "relaxed_positions_of_atoms_that_moved_over_0.15_angstrom": {"Al3": [5.68, 3.36, 0.42], "Al10": [8.89, 7.17, 0.03], "Al13": [7.82, 7.34, 3.49], "Al19": [2.62, 5.02, 3.18], "Al23": [8.15, 4.88, 1.7], "Hf33": [3.91, 6.47, 0.08], "Hf36": [9.32, 9.81, 1.84], "Hf39": [0.5, 5.55, 0.78], "O43": [7.39, 1.2, 10.13], "O44": [5.81, 3.07, 9.69], "O48": [2.49, 5.77, 1.27], "O58": [1.84, 4.15, 4.82], "O59": [4.89, 4.86, 0.3], "O72": [0.88, 4.66, 2.63], "O90": [5.52, 2.05, 7.52], "O98": [8.96, 3.78, 2.92], "N113": [0.89, 7.8, 0.81]}}, {"charge": "−1", "unpaired_electrons": 0, "carriers": "on or beside the defect", "formation_energy_in_hse06_ev": 7.06, "formation_energy_in_r2scan_ev": 5.99, "correction_included_in_hse06_ev": 0.08, "bonds_of_the_added_N": "O at 1.54, Hf at 2.02, Hf at 2.09 Å", "new_bonds_between_anions": ["O48–N113 at 1.54 Å"], "unpaired_electrons_tried_in_either_method": [0, 2], "starts": {"HSE06": 2, "r²SCAN": 26}, "largest_force_ev_per_angstrom": 0.015, "relaxed_positions_of_atoms_that_moved_over_0.15_angstrom": {"Al3": [5.6, 3.37, 0.4], "Al19": [2.62, 4.99, 3.33], "Al21": [10.42, 3.81, 3.67], "O43": [7.35, 1.19, 10.11], "O44": [5.78, 3.05, 9.68], "O48": [2.59, 5.42, 1.41], "O59": [4.79, 4.85, 0.19], "O72": [0.85, 4.64, 2.77], "O90": [5.53, 2.06, 7.5], "O98": [8.86, 3.75, 2.87], "N113": [1.88, 6.69, 0.92]}}, {"charge": "−2", "unpaired_electrons": 1, "carriers": "on or beside the defect", "formation_energy_in_hse06_ev": 10.71, "formation_energy_in_r2scan_ev": 8.66, "correction_included_in_hse06_ev": 0.36, "bonds_of_the_added_N": "Hf at 2.04, Hf at 2.18, Hf at 2.20 Å", "atoms_with_most_spin": [{"atom": "N113", "spin": 0.78}, {"atom": "O48", "spin": 0.12, "from_the_added_atom_angstrom": 2.4, "bonds": "Al at 1.83, Hf at 2.05, Hf at 2.14 Å"}], "unpaired_electrons_tried_in_either_method": [1], "starts": {"HSE06": 1, "r²SCAN": 24}, "largest_force_ev_per_angstrom": 0.012, "relaxed_positions_of_atoms_that_moved_over_0.15_angstrom": {"Al19": [2.66, 4.96, 3.28], "Al21": [10.39, 3.81, 3.62], "Hf33": [3.69, 6.45, 0.17], "Hf37": [1.27, 9.22, 10.63], "Hf39": [0.58, 5.46, 0.85], "O48": [2.62, 5.29, 1.48], "O59": [4.81, 4.87, 0.2], "O70": [-0.39, 8.74, 0.62], "O72": [0.8, 4.79, 2.81], "O79": [6.31, 2.26, 3.7], "O98": [8.84, 3.73, 2.83], "O100": [1.95, 10.05, 8.76], "O104": [1.85, 1.4, 10.24], "N113": [1.63, 7.17, 0.48]}}, {"charge": "−3", "unpaired_electrons": 0, "lowest_of_the_charges_tried_at_fermi_levels": "above 3.17 eV", "formation_energy_in_hse06_ev": 13.4, "formation_energy_in_r2scan_ev": 10.57, "correction_included_in_hse06_ev": 0.69, "bonds_of_the_added_N": "Hf at 2.09, Hf at 2.11, Hf at 2.17, Hf at 2.29 Å", "other_minima": [{"uncorrected_energy_over_this_in_hse06_ev": 0.11, "unpaired_electrons": 0}], "unpaired_electrons_tried_in_either_method": [0], "starts": {"HSE06": 2, "r²SCAN": 12}, "largest_force_ev_per_angstrom": 0.015, "relaxed_positions_of_atoms_that_moved_over_0.15_angstrom": {"Al2": [2.87, 1.43, 9.0], "Al4": [5.46, 6.78, 3.39], "Al5": [2.15, 4.29, 9.1], "Al6": [5.47, 9.31, 7.11], "Al8": [2.73, 7.23, 4.9], "Al9": [5.54, 9.42, 4.1], "Al10": [8.9, 7.23, 0.02], "Al11": [7.88, 2.19, 3.06], "Al12": [4.5, 2.3, 3.25], "Al13": [8.19, 7.17, 3.0], "Al19": [2.69, 4.56, 3.1], "Al21": [10.43, 3.75, 3.6], "Al22": [0.46, 2.93, 10.53], "Al26": [5.49, 4.27, 4.89], "Hf29": [8.39, -0.27, 9.02], "Hf30": [0.68, 10.62, 7.35], "Hf33": [3.75, 6.34, 0.27], "Hf34": [2.54, 7.75, 8.21], "Hf37": [1.23, 9.18, 10.82], "Hf38": [3.03, 8.58, 2.56], "Hf39": [0.66, 5.83, 0.96], "Hf42": [8.6, 5.26, 6.11], "O46": [9.12, 3.98, -0.03], "O47": [6.08, 10.17, 8.56], "O48": [2.6, 4.98, 1.22], "O49": [9.35, 6.15, 1.54], "O50": [4.84, 7.55, 1.73], "O51": [9.46, 8.47, 3.23], "O52": [9.88, 9.75, 8.24], "O53": [1.09, 6.61, 5.19], "O55": [2.69, 2.49, 2.9], "O56": [4.6, 4.09, 3.38], "O57": [10.4, 5.93, 6.99], "O58": [2.07, 4.18, 4.96], "O59": [5.08, 4.97, 0.52], "O60": [3.91, 9.22, 7.88], "O61": [0.15, -0.19, 5.38], "O62": [10.09, 4.08, 5.3], "O63": [8.76, 3.88, 7.94], "O64": [4.8, -0.32, 2.9], "O65": [0.72, 4.63, 10.21], "O69": [3.33, 6.28, 3.48], "O70": [-0.41, 8.65, 0.58], "O72": [0.78, 4.85, 2.79], "O73": [3.55, 3.26, 8.38], "O74": [2.53, 1.27, 7.2], "O75": [1.26, 8.74, 6.87], "O78": [7.18, 3.13, 1.31], "O79": [6.28, 1.89, 3.65], "O81": [7.08, 3.76, 5.54], "O82": [9.19, 8.2, 6.31], "O88": [3.4, 6.85, 6.54], "O89": [2.89, 5.93, 9.3], "O90": [5.78, 2.24, 7.51], "O91": [9.82, 6.28, 9.94], "O95": [6.7, 8.23, 3.53], "O98": [8.87, 3.68, 2.83], "O100": [1.53, 10.64, 9.31], "O102": [6.03, 7.69, 7.24], "O104": [2.02, 2.59, 9.98], "O106": [1.81, 8.63, 4.07], "O109": [4.32, 8.2, 4.36], "O110": [5.79, 6.02, 5.02], "O111": [8.9, 6.38, 4.49], "O112": [4.56, 4.42, 6.42], "N113": [1.96, 7.47, 1.13]}}]}